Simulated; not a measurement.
{"formula": "Y10Ta4O25", "space_group": "Pm", "property": "effective masses", "method": {"name": "r²SCAN without spin–orbit coupling or phonons, as the bare bands' conductivity masses, averaged over each edge's carriers at 300 K", "program": "The DFT code and BoltzTraP2 26.3.1", "known_error": "We have no test on bands as narrow as its holes', whose masses depend strongly on the functional, and whose real carriers often hop as small polarons, while in our tests the electrons' masses of 12 semiconductors were 8% off HSE06's."}, "notes": ["A carrier's mass is the harmonic mean over directions.", "The distance to the next band is the least at one k-point, among the states within 0.1 eV of the edge.", "A density-of-states mass gives the effective density of states at 300 K, and can lie under the conductivity mass where a band isn't parabolic.", "Spin–orbit coupling on its heavy atoms can change the masses markedly.", "Values are capped at 50 mₑ. A heavier mass is only rough, and the interpolation's noise can make it far too light.", "Coordinates of k are in the reciprocal axes of the conventional cell.", "The remaining notes are on the crystal's structure and ground state.", "In a wide-gap oxide of Ti, V, Nb, Ta, Mo or W, the gap in r²SCAN is typically 0 to 15% below the measured edge of absorption, by our tests."], "caution": "The crystal's structure or ground state is in some doubt; see the notes after the results.", "structure": {"cell": {"a": 6.449, "b": 3.715, "c": 42.509, "beta": 92.95}, "sites": [["Y", "1a", 0, 0, 0], ["Y", "1a", 0.0293, 0, 0.2076], ["Y", "1a", 0.121, 0, 0.4256], ["Y", "1a", 0.1891, 0, 0.639], ["Y", "1a", 0.2788, 0, 0.8571], ["Y", "1a", 0.3323, 0, 0.0739], ["Y", "1a", 0.4021, 0, 0.2821], ["Y", "1a", 0.4703, 0, 0.4952], ["Y", "1a", 0.5586, 0, 0.7133], ["Y", "1a", 0.6244, 0, 0.9273], ["Y", "1a", 0.751, 0, 0.3513], ["Y", "1a", 0.8397, 0, 0.5694], ["Y", "1a", 0.9075, 0, 0.7829], ["Y", "1b", 0.1082, 0.5, 0.93], ["Y", "1b", 0.2348, 0.5, 0.3557], ["Y", "1b", 0.3909, 0.5, 0.787], ["Y", "1b", 0.5138, 0.5, 0.2124], ["Y", "1b", 0.6734, 0.5, 0.6433], ["Y", "1b", 0.829, 0.5, 0.0707], ["Y", "1b", 0.9546, 0.5, 0.4994], ["Ta", "1a", 0.6765, 0, 0.1428], ["Ta", "1b", 0.0351, 0.5, 0.7141], ["Ta", "1b", 0.1586, 0.5, 0.1393], ["Ta", "1b", 0.3163, 0.5, 0.5703], ["Ta", "1b", 0.4723, 0.5, 0.0025], ["Ta", "1b", 0.598, 0.5, 0.4265], ["Ta", "1b", 0.7543, 0.5, 0.858], ["Ta", "1b", 0.8813, 0.5, 0.2823], ["O", "1a", -0.0067, 0, 0.0528], ["O", "1a", -0.0261, 0, 0.1559], ["O", "1a", 0.0661, 0, 0.3739], ["O", "1a", 0.1329, 0, 0.4786], ["O", "1a", 0.2237, 0, 0.8053], ["O", "1a", 0.2437, 0, 0.5784], ["O", "1a", 0.2894, 0, 0.91], ["O", "1a", 0.3096, 0, 0.1343], ["O", "1a", 0.3373, 0, 0.2314], ["O", "1a", 0.3971, 0, 0.0099], ["O", "1a", 0.4128, 0, 0.3352], ["O", "1a", 0.5053, 0, 0.6615], ["O", "1a", 0.525, 0, 0.4345], ["O", "1a", 0.57, 0, 0.7663], ["O", "1a", 0.6521, 0, 0.0969], ["O", "1a", 0.6813, 0, 0.8658], ["O", "1a", 0.6705, 0, 0.1919], ["O", "1a", 0.7866, 0, 0.5176], ["O", "1a", 0.8118, 0, 0.2901], ["O", "1a", 0.8514, 0, 0.6224], ["O", "1a", 0.9434, 0, 0.9485], ["O", "1a", 0.9626, 0, 0.7222], ["O", "1b", 0.0086, 0.5, 0.5557], ["O", "1b", 0.0436, 0.5, 0.7623], ["O", "1b", 0.0531, 0.5, 0.8654], ["O", "1b", 0.0708, 0.5, 0.669], ["O", "1b", 0.1662, 0.5, 0.9865], ["O", "1b", 0.1972, 0.5, 0.0938], ["O", "1b", 0.1784, 0.5, 0.2894], ["O", "1b", 0.1988, 0.5, 0.1858], ["O", "1b", 0.29, 0.5, 0.4117], ["O", "1b", 0.3252, 0.5, 0.6186], ["O", "1b", 0.3337, 0.5, 0.7209], ["O", "1b", 0.3517, 0.5, 0.5251], ["O", "1b", 0.4464, 0.5, 0.8431], ["O", "1b", 0.486, 0.5, 0.0506], ["O", "1b", 0.5129, 0.5, 0.9572], ["O", "1b", 0.5538, 0.5, 0.1505], ["O", "1b", 0.5732, 0.5, 0.2685], ["O", "1b", 0.6059, 0.5, 0.4747], ["O", "1b", 0.6148, 0.5, 0.5769], ["O", "1b", 0.6348, 0.5, 0.3814], ["O", "1b", 0.7274, 0.5, 0.6995], ["O", "1b", 0.759, 0.5, 0.9061], ["O", "1b", 0.7726, 0.5, 0.0088], ["O", "1b", 0.7925, 0.5, 0.813], ["O", "1b", 0.8742, 0.5, 0.124], ["O", "1b", 0.8854, 0.5, 0.3305], ["O", "1b", 0.8965, 0.5, 0.4333], ["O", "1b", 0.9136, 0.5, 0.2364]], "relaxed_in": "r²SCAN", "starting_structure": "a calculated one from the Materials Project"}, "values": {"electron_mass_mₑ": 1.4, "electron_masses_by_direction_mₑ": {"along b": 0.65, "along a": 1.9, "normal to the ab plane": 39}, "electron_density_of_states_mass_mₑ": 1.1, "effective_density_of_conduction_states_at_300_K_per_cm3": 2.8e+19, "conduction_bottom_at": "Γ", "distance_to_the_next_conduction_band_eV": 0.05, "hole_mass_mₑ": 6.4, "hole_masses_by_direction_mₑ": {"along b": 4.0, "along a": 4.9, "normal to the ab plane": "over 50"}, "hole_density_of_states_mass_mₑ": 3.3, "effective_density_of_valence_states_at_300_K_per_cm3": 1.5e+20, "valence_top_at": "zone-boundary point k = (0.5, 0, −0.5)", "distance_to_the_next_valence_band_eV": 0.0}, "ground_state": {"method": "r²SCAN", "program": "dft", "energy_above_hull_meV_per_atom": 47, "magnetic_order": "none"}, "notes_on_the_results": {"notes": ["Holes, whose edge lies at the zone-boundary point k = (0.5, 0, −0.5): 3.99 mₑ along b, 4.90 along a and 62 normal to the ab plane, with a harmonic mean of 6.38. Their density-of-states mass, with all bands and valleys, is 3.28 mₑ. At the edge's own wavevector, the next band lies 0.08 eV lower. Among the states within 0.1 eV of the edge, that vertical distance falls to zero.", "The remaining notes are on the crystal's structure and ground state.", "The crystal's relaxation moved far from the starting structure."]}, "run_times": {"this_property": ["r²SCAN single point with band energies, 7 runs (78 atoms, 18 k-points): from 60 s (bands at 24 k-points) to 6.0 min (bands at 221 k-points) on 16 vCPUs (AMD EPYC), summing to 32 min.", "BoltzTraP2, band interpolation and Boltzmann transport (78 atoms, 23 bands, 362 irreducible k-points): 7 s on 4 vCPUs (AMD EPYC).", "Together these used 8.7 vCPU-hours."]}}